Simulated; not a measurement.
{"material": "ZnO with Mg on 50% of the cation sites, with the dopants filling whole columns along c, stress-free", "series": ["ZnO with 24 Mg on cation sites, in a cell of 48 formula units, stress-free: the dopants' arrangement changes", "ZnO with n Mg on cation sites, in a cell of 48 formula units, with the dopants filling whole columns along c, stress-free: the number n changes"], "method": "Plane-wave PAW DFT in our DFT code, with static nuclei, in a neutral periodic cell of 48 formula units, Zn24Mg24O48. Structures were searched with the learned potential PET-MAD, which also proposed the steps, and relaxed on r²SCAN+rVV10's forces at the k-point (¼, ¼, ¼). Values in r²SCAN, PBEsol and LDA are each relaxed again in that functional, on its own lattice, and HSE06's are single points on the r²SCAN+rVV10 structures. Energies, gaps and charges are taken on four k-points that include Γ, after a search for lower electronic states, which also tries spin in the main method, and in the others if the gap is narrow. A gap is between the last filled and the first empty level there, a defect's included. The smooth cutoff is centred at 570 eV, or 510 eV in HSE06. The cell's size and c/a are free, and it keeps its hexagonal or cubic shape. Coordinations are Hoppe's effective ones, with their weighted bond lengths. The layered structure is the wurtzite's own cell, relaxed with each column's mean buckling held at zero, so it needn't be a minimum. Rock salt and zinc blende have a quasi-random arrangement of their own. Two cells' levels are lined up by the mean electrostatic potential at their O atoms. There is no vibrational, surface or interface energy.", "known_errors": ["The checks against measurements give mean differences, for r²SCAN+rVV10 unless another method is named. Our marks were set beforehand. A value's is in brackets, and changes between compositions or stresses have to be within 50% of their size, with 80% going the right way.", "The lattice constant a, against AlScN and GaScN films: 0.8% off on 13 values (mark 1%); the changes are 31% off; 9 of 9 go the right way. This met our marks.", "The ratio c/a, against AlScN, AlBN, GaScN and ZnMgO films: 0.9% off on 20 values (mark 1.5%); the changes are 33% off; 12 of 12 go the right way. This met our marks.", "The HSE06 gap, against AlScN, AlBN, AlYN and ZnMgO films: 12% off on 13 values (mark 10%); the changes are 39% off; 7 of 8 go the right way. This missed our marks.", "The dopant's share past which rock salt is lower than wurtzite, against where it first appears in films: 33% off on 4 values (mark 25%). This missed our marks. It's 49% against 35 to 40% in AlScN, 37% against 58% in ZnMgO, and 19% against 30% in AlCrN.", "Other dopants weren't checked, nor the effects of vacancies or strain.", "VASP's r²SCAN+rVV10 differs by 1% on 7 energies (of 339 meV per formula unit on average).", "In undoped crystals, on 33 energies (of 350 meV per formula unit on average), the differences from the RPA are 3% for r²SCAN+rVV10, 5% for r²SCAN, 9% for PBEsol, 6% for LDA and 4% for HSE06.", "A doped cell's stress-free phases are searched twice, the second time harder. So a lower form may remain.", "Another quasi-random arrangement of the dopants changed 36 energies between phases by 5% on average, and 27 meV per formula unit at most."], "energy_over_the_wurtzite_phase_meV_per_formula_unit": {"layered hexagonal (held flat)": {"r²SCAN+rVV10": 6.7, "r²SCAN": 18.2, "PBEsol": 19.1, "LDA": 9.4, "HSE06": 32.9, "methods_agree_on_the_sign": "yes"}, "rock salt": {"r²SCAN+rVV10": -53.8, "r²SCAN": -6.8, "PBEsol": -3.1, "LDA": -32.6, "HSE06": 41.2, "methods_agree_on_the_sign": "no"}, "zinc blende": {"r²SCAN+rVV10": 36.5, "r²SCAN": 36.9, "PBEsol": 32.9, "LDA": 32.3, "HSE06": 41.2, "methods_agree_on_the_sign": "yes"}}, "lowest_of_these": {"r²SCAN+rVV10": "rock salt", "r²SCAN": "rock salt", "PBEsol": "rock salt", "LDA": "rock salt", "HSE06": "wurtzite"}, "changes": {"from": "ZnO with Mg on 50% of the cation sites, stress-free", "the wurtzite phase's own energy, in meV per formula unit": {"r²SCAN+rVV10": -0.4, "r²SCAN": -0.5, "PBEsol": -0.9, "LDA": -0.9, "HSE06": -0.6, "methods_agree_on_the_sign": "too close to tell"}, "the layered hexagonal (held flat) phase's energy over the wurtzite phase's, in meV per formula unit": {"r²SCAN+rVV10": 0.6, "r²SCAN": 0.7, "PBEsol": 0.2, "LDA": 0.2, "HSE06": 1.6, "methods_agree_on_the_sign": "too close to tell"}, "the rock salt phase's energy over the wurtzite phase's, in meV per formula unit": {"r²SCAN+rVV10": 0.4, "r²SCAN": 0.5, "PBEsol": 0.9, "LDA": 0.8, "HSE06": 0.6, "methods_agree_on_the_sign": "too close to tell"}, "the zinc blende phase's energy over the wurtzite phase's, in meV per formula unit": {"r²SCAN+rVV10": 0.4, "r²SCAN": 0.5, "PBEsol": 0.9, "LDA": 0.9, "HSE06": 0.7, "methods_agree_on_the_sign": "too close to tell"}, "the wurtzite phase's gap, in eV": {"r²SCAN+rVV10": 0.05, "r²SCAN": 0.05, "PBEsol": 0.05, "LDA": 0.05, "HSE06": 0.04, "methods_agree_on_the_sign": "yes"}, "the wurtzite phase's last filled and first empty levels, in eV": {"HSE06": [-0.03, 0.01]}}, "phases": {"wurtzite": {"search": "PET-MAD relaxed 51 starts, of which 51 kept this phase, and r²SCAN+rVV10 refined 2.", "r²SCAN+rVV10": {"a_A": 3.247, "c_A": 5.133, "c_over_a": 1.581, "mean_u": 0.3853, "least_and_most_buckling_of_a_column_A": [0.58, 0.6], "volume_per_cation_site_A3": 23.44, "by_element": {"Zn": {"coordination": 4.0, "bond_A": 1.973, "bader_charge_e": 1.27}, "Mg": {"coordination": 4.0, "bond_A": 1.963, "bader_charge_e": 1.73}, "O": {"coordination": 4.0, "bond_A": 1.968, "bader_charge_e": -1.5}}}, "r²SCAN": {"a_A": 3.254, "c_A": 5.151}, "PBEsol": {"a_A": 3.255, "c_A": 5.156}, "LDA": {"a_A": 3.216, "c_A": 5.093}, "gap_eV": {"r²SCAN+rVV10": 2.49, "r²SCAN": 2.53, "PBEsol": 1.91, "LDA": 2.03, "HSE06": 3.75}}, "layered hexagonal (held flat)": {"r²SCAN+rVV10": {"a_A": 3.459, "c_A": 4.269, "c_over_a": 1.234, "mean_u": 0.5, "least_and_most_buckling_of_a_column_A": [0.0, 0.0], "volume_per_cation_site_A3": 22.12, "by_element": {"Zn": {"coordination": 4.8, "bond_A": 2.044, "bader_charge_e": 1.3}, "Mg": {"coordination": 4.8, "bond_A": 2.033, "bader_charge_e": 1.74}, "O": {"coordination": 4.8, "bond_A": 2.039, "bader_charge_e": -1.52}}}, "r²SCAN": {"a_A": 3.467, "c_A": 4.281}, "PBEsol": {"a_A": 3.467, "c_A": 4.292}, "LDA": {"a_A": 3.427, "c_A": 4.233}, "gap_eV": {"r²SCAN+rVV10": 2.09, "r²SCAN": 2.13, "PBEsol": 1.52, "LDA": 1.64, "HSE06": 3.33}, "last_filled_and_first_empty_levels'_shifts_from_the_wurtzite_phase_eV": {"HSE06": [0.57, 0.14]}}, "rock salt": {"search": "PET-MAD relaxed 51 starts, of which 51 kept this phase, and r²SCAN+rVV10 refined 2.", "r²SCAN+rVV10": {"a_A": 4.226, "volume_per_cation_site_A3": 18.87, "by_element": {"Zn": {"coordination": 6.0, "bond_A": 2.124, "bader_charge_e": 1.32}, "Mg": {"coordination": 6.0, "bond_A": 2.102, "bader_charge_e": 1.75}, "O": {"coordination": 6.0, "bond_A": 2.112, "bader_charge_e": -1.53}}}, "r²SCAN": {"a_A": 4.237}, "PBEsol": {"a_A": 4.24}, "LDA": {"a_A": 4.188}, "gap_eV": {"r²SCAN+rVV10": 2.76, "r²SCAN": 2.76, "PBEsol": 2.0, "LDA": 2.24, "HSE06": 3.95}, "last_filled_and_first_empty_levels'_shifts_from_the_wurtzite_phase_eV": {"HSE06": [0.6, 0.8]}}, "zinc blende": {"search": "PET-MAD relaxed 51 starts, of which 51 kept this phase, and r²SCAN+rVV10 refined 2.", "r²SCAN+rVV10": {"a_A": 4.543, "volume_per_cation_site_A3": 23.45, "by_element": {"Zn": {"coordination": 4.0, "bond_A": 1.973, "bader_charge_e": 1.26}, "Mg": {"coordination": 4.0, "bond_A": 1.962, "bader_charge_e": 1.73}, "O": {"coordination": 4.0, "bond_A": 1.967, "bader_charge_e": -1.49}}}, "r²SCAN": {"a_A": 4.555}, "PBEsol": {"a_A": 4.557}, "LDA": {"a_A": 4.501}, "gap_eV": {"r²SCAN+rVV10": 2.36, "r²SCAN": 2.4, "PBEsol": 1.78, "LDA": 1.91, "HSE06": 3.62}, "last_filled_and_first_empty_levels'_shifts_from_the_wurtzite_phase_eV": {"HSE06": [0.01, -0.12]}}}, "r²SCAN+rVV10_structure_of_the_wurtzite_phase": {"cell_A": [[9.741, 0.0, 0.0], [0.0, 11.248, 0.0], [0.0, 0.0, 10.267]], "fractional_positions": {"Zn": "0.9999 0.9998 0.9979; 0.1677 0.2498 0.0003; 0.0001 0.1672 0.2482; 0.9999 0.9998 0.4979; 0.1677 0.2498 0.5004; 0.0001 0.1672 0.7482; 0.0001 0.4993 0.0002; 0.9997 0.6666 0.2500; 0.1661 0.9161 0.2501; 0.0001 0.4993 0.5002; 0.9997 0.6666 0.7500; 0.1661 0.9161 0.7501; 0.4991 0.7505 0.9998; 0.4996 0.9160 0.2505; 0.4991 0.7505 0.4998; 0.4996 0.9160 0.7504; 0.8331 0.2495 0.9994; 0.6664 0.1666 0.2503; 0.8331 0.2495 0.4994; 0.6664 0.1666 0.7503; 0.6656 0.5005 0.0013; 0.8343 0.9166 0.2504; 0.6656 0.5005 0.5013; 0.8343 0.9166 0.7504", "Mg": "0.1663 0.4172 0.2498; 0.1663 0.4172 0.7498; 0.1655 0.7500 0.9996; 0.1655 0.7500 0.4996; 0.3321 0.9994 0.9998; 0.5015 0.2505 0.0008; 0.3329 0.1657 0.2510; 0.5008 0.4171 0.2504; 0.3321 0.9994 0.4998; 0.5015 0.2505 0.5008; 0.3329 0.1657 0.7510; 0.5008 0.4171 0.7504; 0.3343 0.5009 0.0018; 0.3331 0.6674 0.2506; 0.3343 0.5009 0.5018; 0.3331 0.6674 0.7506; 0.6684 0.9995 0.9990; 0.8327 0.4173 0.2490; 0.6684 0.9995 0.4990; 0.8327 0.4173 0.7490; 0.8343 0.7492 0.9998; 0.6665 0.6674 0.2498; 0.8343 0.7492 0.4998; 0.6665 0.6674 0.7498", "O": "0.0001 0.0003 0.1914; 0.1679 0.2506 0.1935; 0.0005 0.1669 0.4417; 0.1684 0.4172 0.4424; 0.0001 0.0003 0.6914; 0.1679 0.2506 0.6935; 0.0005 0.1669 0.9417; 0.1684 0.4172 0.9424; 0.9996 0.4992 0.1932; 0.1670 0.7494 0.1916; 0.0000 0.6665 0.4430; 0.1669 0.9159 0.4427; 0.9997 0.4992 0.6932; 0.1670 0.7494 0.6916; 0.0000 0.6665 0.9430; 0.1669 0.9159 0.9427; 0.3329 0.0002 0.1920; 0.4986 0.2505 0.1932; 0.3354 0.1660 0.4431; 0.4990 0.4164 0.4429; 0.3329 0.0002 0.6920; 0.4986 0.2505 0.6932; 0.3354 0.1660 0.9431; 0.4990 0.4164 0.9429; 0.3336 0.5005 0.1940; 0.4997 0.7493 0.1932; 0.3317 0.6667 0.4428; 0.5001 0.9180 0.4436; 0.3336 0.5005 0.6940; 0.4997 0.7493 0.6932; 0.3317 0.6667 0.9428; 0.5001 0.9180 0.9436; 0.6668 0.9997 0.1914; 0.8330 0.2508 0.1924; 0.6662 0.1658 0.4432; 0.8327 0.4167 0.4414; 0.6668 0.9997 0.6914; 0.8330 0.2508 0.6924; 0.6662 0.1658 0.9433; 0.8327 0.4167 0.9414; 0.6665 0.5009 0.1942; 0.8326 0.7497 0.1917; 0.6672 0.6675 0.4420; 0.8333 0.9153 0.4429; 0.6665 0.5009 0.6942; 0.8326 0.7497 0.6917; 0.6672 0.6676 0.9420; 0.8333 0.9153 0.9428"}}, "run_times": ["one phase's search with PET-MAD, and its r²SCAN+rVV10 relaxations in our DFT code, 4 runs (96 atoms): 119 to 145 s each on 8 vCPUs (AMD EPYC, Intel Xeon).", "one phase's search with PET-MAD, and its r²SCAN+rVV10 relaxations in our DFT code, 2 runs (96 atoms): 103 to 120 s each on 4 vCPUs (AMD EPYC).", "one route's r²SCAN+rVV10 relaxations and elastic bands in our DFT code, with starts and steps from PET-MAD (96 atoms): 746 s on 8 vCPUs (Intel Xeon).", "r²SCAN+rVV10 single points in our DFT code, with a search for lower electronic states and Bader charges (96 atoms): 972 s on 8 vCPUs (Intel Xeon).", "the phases, bands and saddle relaxed again in r²SCAN, in our DFT code, with steps from PET-MAD (96 atoms): 382 s on 8 vCPUs (Intel Xeon).", "r²SCAN single points in our DFT code, with a search for lower electronic states (96 atoms): 199 s on 8 vCPUs (Intel Xeon).", "the phases, bands and saddle relaxed again in PBEsol, in our DFT code, with steps from PET-MAD (96 atoms): 515 s on 8 vCPUs (Intel Xeon).", "PBEsol single points in our DFT code, with a search for lower electronic states (96 atoms): 279 s on 8 vCPUs (Intel Xeon).", "the phases, bands and saddle relaxed again in LDA, in our DFT code, with steps from PET-MAD (96 atoms): 676 s on 8 vCPUs (Intel Xeon).", "LDA single points in our DFT code, with a search for lower electronic states (96 atoms): 100 s on 8 vCPUs (Intel Xeon).", "HSE06 single points in our DFT code, with a search for lower electronic states (96 atoms): 40 s on one H100."]}